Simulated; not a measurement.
{"formula": "SrAl2Si2O8", "space_group": "C2/c", "property": "large polarons", "method": {"name": "r²SCAN, by Fröhlich's model and Feynman's solution of it, from the band masses, the Born charges and the vibrations at Γ", "program": "dft", "known_error": "In our tests on six simple semiconductors and halides, the electrons' coupling lay within 20% of the value that follows from measurements in five (listed by Devreese, arXiv:cond-mat/0004497) and was half of it in CuCl (whose measured phonon we took from memory), and holes, edges of d or f bands and compounds of Pb, Bi or Po weren't tested."}, "notes": ["Masses are in electron masses, at the polar phonons' energy from each band edge, and α is the Fröhlich coupling. The model leaves out short-range forces, which can trap a carrier whatever its α.", "Here k is in the reciprocal vectors of the cell that is given.", "The remaining notes are on the crystal's structure and ground state.", "A real form can lie above another if it is made at high pressure or temperature. DFT can also misrank two forms, as r²SCAN puts rutile above anatase, and hcp Co above bcc.", "The gap in r²SCAN is typically 20 to 30% too narrow, by our tests."], "structure": {"cell": {"a": 13.088, "b": 13, "c": 8.405, "beta": 99.95}, "sites": [["Sr", "8f", 0.1847, 0.2473, 0.202], ["Al", "8f", 0.0799, 0.3704, 0.5231], ["Al", "8f", 0.1332, 0.0728, 0.8863], ["Si", "8f", 0.0786, 0.1371, 0.5126], ["Si", "8f", 0.1416, 0.4237, 0.8992], ["O", "8f", 0.0461, 0.1319, 0.9948], ["O", "8f", 0.0545, 0.3742, 0.9923], ["O", "8f", 0.1078, 0.25, 0.4473], ["O", "8f", 0.1196, 0.0593, 0.3876], ["O", "8f", 0.1318, 0.4532, 0.3952], ["O", "8f", 0.1386, 0.1242, 0.6969], ["O", "8f", 0.1437, 0.3754, 0.7224], ["O", "8f", 0.2498, 0.3785, 0.0042]], "relaxed_in": "r²SCAN", "starting_structure": "a calculated one from the Materials Project"}, "values": {"electron_frohlich_coupling": 3.24, "electron_polaron_binding_meV": 170, "electron_polaron_mass_m_e": 0.96, "hole_frohlich_coupling": null, "hole_polaron_binding_meV": null, "hole_polaron_mass_m_e": null, "mean_longitudinal_polar_phonon_meV": 50}, "ground_state": {"method": "r²SCAN", "program": "dft", "energy_above_hull_meV_per_atom": 9, "magnetic_order": "none"}, "notes_on_the_results": {"notes": ["ε∞ is 2.51 and ε₀ is 7.26, and 1/ε∞ − 1/ε₀, as a mean over directions, is 0.258. The longitudinal polar modes that screen most lie between 13 and 140 meV. One mean stands for them only roughly.", "Electrons, at Γ: the conductivity mass is 0.47, and α uses ⟨√m⟩² = 0.47. Summed over the polar modes, α is 3.24, and with a mean phonon of 50 meV the length √(ħ/2mω) is 12.7 Å. The polaron is bound by 170 meV, and its mass is 0.96.", "Holes, at a point near k = (0.64, 0, 0.16): the conductivity mass is 12, and α uses ⟨√m⟩² = 15. Summed over the polar modes, α is 18.63, and with a mean phonon of 50 meV the length √(ħ/2mω) is 2.2 Å. The polaron is bound by 1990 meV, and its mass is 25000. By direction and band, the masses run from about 7.3 to 40 or more, so one mass stands for them only roughly. The polaron's binding and mass are unsure, since so strongly coupled a carrier may well trap itself and hop, which a large polaron's model doesn't describe. The conductivity mass and the polaron's mass are unsure, since they depend on how the band is interpolated and averaged between the calculated directions. None of these numbers for the holes counts as a value, since in some directions their band turns back short of the energy at which its mass is fitted, so that the fitted masses jump from one direction to the next, and since in r²SCAN another valley, or a flat stretch of the band, lies within 0.05 eV of their edge, and the model leaves that out.", "Each band within 0.12 eV of an edge is calculated out to 0.4 Å⁻¹ from it, and interpolated smoothly between the calculated directions. The conductivity mass is from the carriers' mean squared speed in those bands, by Boltzmann's weights. Their kT is set to two fifths of the phonons' energy, so that a parabolic band's current would be carried at that energy.", "For the coupling and the range of masses, a band is taken as a parabola in each direction, which understates α and the polaron's mass where it flattens further out. Where it doesn't reach the phonons' energy, the parabola is fitted where it comes nearest to that, and is rough. In the coupling, a split-off band counts by its Boltzmann factor at 300 K, or is left out if it's over 0.04 eV away and flat in some direction. A polaron's mass is the conductivity mass times the factor that Feynman's whole solution gives for the ellipsoid that best fits its band.", "The remaining notes are on the crystal's structure and ground state.", "The crystal lies 9 meV per atom above another structure of this formula, one from OQMD in space group P2_1/c."]}, "run_times": {"this_property": ["r²SCAN DFPT Γ-point phonons, permittivity and Born charges with their ground state (52 atoms, 18 k-points, further k-points of its own for the field's response): 3.2 min on 16 vCPUs (AMD EPYC).", "r²SCAN single point with band energies, 2 runs (52 atoms, 18 k-points): 54 s (bands at 105 k-points) and 74 s (bands at 196 k-points) on 16 vCPUs (AMD EPYC).", "Together these used 85 vCPU-minutes."]}}